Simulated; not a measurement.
{"formula": "Co2VTe3", "space_group": "P2_1/m", "property": "altermagnetism and spin splitting", "method": {"name": "r²SCAN+rVV10", "program": "dft", "known_error": "Its classing of a given order agreed with a second analysis for all 137 antiferromagnets in our tests, so it is as sure as the calculated order and structure."}, "notes": ["In the calculated order, spins are opposed in all of the Co2–V pairs at 2.40 Å and in all of the Co1–V pairs at 2.46 Å. An element's sites are numbered as they come in the structure. The real crystal's pattern can be another.", "The values leave out spin–orbit coupling.", "The remaining notes are on the crystal's structure and ground state.", "r²SCAN+rVV10 can give a metal moments that are too large, or that the real one lacks, and can choose the wrong order.", "r²SCAN puts the magnetic metals Cr, Fe and Co too low in energy beside many of their compounds, so this crystal's energy above the hull may be too high."], "caution": "The crystal's structure or ground state is in some doubt; see the notes after the results.", "structure": {"cell": {"a": 7.348, "b": 3.975, "c": 10.195, "beta": 116.22}, "sites": [["Co", "2e", -0.0037, 0.25, 0.3342], ["Co", "2e", 0.1109, 0.25, 0.0458], ["V", "2e", 0.9444, 0.25, 0.7834], ["Te", "2e", 0.179, 0.25, 0.6163], ["Te", "2e", 0.3345, 0.25, 0.3204], ["Te", "2e", 0.7562, 0.25, 0.049]], "relaxed_in": "r²SCAN+rVV10", "starting_structure": "a calculated one from the Alexandria database"}, "values": {"is_altermagnet": false, "largest_spin_moment_within_a_sphere_μB": 1.42}, "ground_state": {"method": "r²SCAN+rVV10", "program": "dft", "energy_above_hull_meV_per_atom": 135, "magnetic_order": "antiferromagnetic", "kind_of_order_is_decided_in_this_method": false}, "notes_on_the_results": {"notes": ["It isn't an altermagnet, since a translation takes one spin's atoms to the other's, which makes the two spins' bands the same at every k-point. None of the orders that were searched is one.", "The remaining notes are on the crystal's structure and ground state.", "The magnetic order is undecided, since the lowest states are too close to rank with confidence."]}}